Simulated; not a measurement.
{"formula": "Eu2Cu6P5", "space_group": "I4/mmm", "property": "relaxed structure and formation energy", "method": {"name": "r²SCAN", "program": "dft", "known_error": "On compounds other than oxides and halides in our tests, it missed measured formation enthalpies by 0.06 eV per atom and volumes by 1.6% on average. Its competing phases and elements may have used any of our builds. Put on one zero, their energies agreed within 0.13 meV per atom in nine of ten, but about one magnetic run in fifty ended in another state."}, "notes": ["A learned potential took the relaxation's first steps, and DFT finished it. No distortion of lower symmetry was looked for, except any that an order of spins or orbitals brings, so the crystal may be unstable against one.", "The hull is built from a list of measured and predicted phases of these elements, in the same method. Most of those were relaxed by a learned potential and then loosely by DFT, which in a few left the potential's cell as it was.", "In our tests the cohesive energies of 22 transition metals missed by 0.4 eV per atom on average, and a compound carries its elements' errors in proportion.", "The states at the Fermi level are averaged over about 0.1 eV.", "A label such as Cu1 counts that element's sites, in the structure's order.", "Our list of phases has no other structure of this formula, so none was compared.", "r²SCAN puts Eu's filled 4f levels too high, which narrows the gap of a compound of divalent Eu or closes it, and its volume can be 5% too small. It also binds trivalent Eu too weakly, by about 0.6 eV for each Eu atom beyond its usual error, in our test against measurement.", "r²SCAN can choose the wrong magnetic order in a metal."], "caution": "Some of these results are doubtful; see the notes after them.", "structure": {"cell": {"a": 4.02, "c": 24.631}, "sites": [["Eu", "4e", 0, 0, 0.1487], ["Cu", "4d", 0, 0.5, 0.25], ["Cu", "8g", 0, 0.5, 0.0523], ["P", "2a", 0, 0, 0], ["P", "4e", 0, 0, 0.302], ["P", "4e", 0, 0, 0.3953]], "relaxed_in": "r²SCAN", "before_relaxation": {"source": "a measured one from the Crystallography Open Database", "space_group": "I4/mmm", "cell": {"a": 4.074, "c": 24.613}, "sites": [["Eu", "4e", 0, 0, 0.149], ["Cu", "4d", 0, 0.5, 0.25], ["Cu", "8g", 0, 0.5, 0.0523], ["P", "2a", 0, 0, 0], ["P", "4e", 0, 0, 0.3029], ["P", "4e", 0, 0, 0.3943]]}}, "values": {"formation_energy_eV_per_atom": -0.593, "energy_above_hull_meV_per_atom": 0, "cohesive_energy_eV_per_atom": 4.03, "band_gap_eV": 0.0, "states_at_fermi_level_per_eV_per_atom": 0.23, "unenhanced_sommerfeld_coefficient_mJ_per_K2_per_mol_of_atoms": 0.54, "density_g_per_cm3": 7.01, "volume_Å3_per_atom": 15.31, "magnetic_order": "ferromagnetic", "kind_of_order_is_decided_in_this_method": false, "net_moment_μB_per_formula_unit": 13.59, "dimensions_of_bonding": 3, "is_polar": false, "nearest_neighbours_Å": {"P–P": 2.3, "Cu–P": 2.38, "Eu–P": 3.04}, "neighbours": {"Eu": "8 P (4 at 3.04 and 4 at 3.09 Å) and 8 Cu (4 at 3.11 and 4 at 3.21 Å) [1 more P at 3.66 Å]", "Cu1": "4 P at 2.38 Å, 4 Cu at 2.84 Å and 4 Eu at 3.21 Å [CuP₄ tetrahedron, angles 107 to 115°]", "Cu2": "4 P at 2.39 Å, 5 Cu (1 at 2.57 and 4 at 2.84 Å) and 2 Eu at 3.11 Å [CuP₄ tetrahedron, angles 107 to 115°]", "P1": "8 Cu at 2.39 Å", "P2": "1 P at 2.30 Å, 4 Cu at 2.38 Å and 4 Eu at 3.09 Å", "P3": "1 P at 2.30 Å, 4 Cu at 2.39 Å and 4 Eu at 3.04 Å"}, "lowest_mixture_of_other_formulas": [{"formula": "EuCu4P3", "space_group": "P4/mmm", "share_of_atoms": 0.521, "formation_energy_eV_per_atom": -0.514, "structure_is_from": "the Materials Project"}, {"formula": "Eu2Cu3P4", "space_group": "Ibam", "share_of_atoms": 0.266, "formation_energy_eV_per_atom": -0.79, "structure_is_by_analogy": true}, {"formula": "Eu5Cu19P12", "space_group": "Cm", "share_of_atoms": 0.213, "formation_energy_eV_per_atom": -0.538, "structure_is_by_analogy": true}], "energy_above_that_mixture_meV_per_atom": 0}, "measured": ["Measured at 293 K: a = 4.074 Å and c = 24.613 Å (Charkin et al., Inorganic Chemistry, 2012; COD 4330063). The relaxed volume is 2.6% smaller. In the measured cell, the relaxed fractional coordinates put every atom within 0.03 Å of its measured place. One P atom's nearest P in the measured crystal lies at 2.25 Å, and in the relaxed one those two lie 2.30 Å apart. Either the calculation or the measurement may be at fault, since published coordinates are often much less sure than the cell.", "Measured: volume 15.72 Å³/atom (293 K, diffraction)."], "notes_on_the_results": {"notes": ["Through its 8 P, Eu shares faces with 4 Eu, edges with 4 Eu and 8 Cu, and corners with 16 Cu. Through its 4 P, Cu1 shares edges with 4 Eu and 4 Cu, and corners with 8 Eu and 4 Cu (Cu–P–Cu 115°). Through its 4 P, Cu2 shares edges with 2 Eu and 5 Cu, and corners with 4 Eu and 10 Cu (Cu–P–Cu 107 to 180°).", "The formation energy is relative to distorted bcc Eu (antiferromagnetic in r²SCAN), fcc Cu and black P (measured enthalpies usually start from red P or else from white P, which lies higher).", "The relaxed crystal is itself among the listed phases, one from the Materials Project, and the Materials Project or the COD lists a sample in its space group.", "The magnetic order is undecided, since the lowest states are too close to rank with confidence.", "Its electrons could fill whole bands, but these overlap the next by at least 1.04 eV."]}, "run_times": {"relaxation_and_ground_state": ["r²SCAN single point, 3 runs (13 atoms, spin-polarised): from 14 s (49 k-points) to 26 s (256 k-points, light settings) on 4 vCPUs (AMD EPYC), summing to 57 s.", "r²SCAN single point, 11 runs (spin-polarised): from 13 s (13 atoms, 392 k-points, light settings) to 3.5 min (52 atoms, 144 k-points, light settings) on 16 vCPUs (AMD EPYC), summing to 7.7 min.", "r²SCAN relaxation (13 atoms, 243 k-points, spin-polarised, 5 steps): 21 s on 16 vCPUs (AMD EPYC).", "r²SCAN single point with band energies (13 atoms, 576 k-points, bands at 106 k-points, spin-polarised): 27 s on 16 vCPUs (AMD EPYC).", "Together these used 2.3 vCPU-hours."]}}